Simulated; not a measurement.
{"formula": "Y4Se3", "space_group": "R-3m", "property": "Bader charges", "method": {"name": "r²SCAN+rVV10, with Bader's analysis of the density", "program": "our DFT code", "known_error": "In our tests on over 100 crystals, our DFT code's and VASP's mean charges of an element differed by 0.01 e in the median, and by about 0.3 e at most, in perchlorates, where our DFT code's match a calculation with all the electrons."}, "notes": ["Sites are numbered by element in the order of the structure's list, and are given only where an element's atoms differ by 0.05 e or more.", "A Bader charge is not an oxidation state: in a salt it's usually smaller, and in an alloy it also counts how the atoms share the space.", "Our own script averages the atoms' charges, and gives any maximum of the density on a bond between two like atoms of a non-metal or metalloid to those atoms.", "Electrons between the atoms, as in an electride, count as an atom's unless the density has a maximum there."], "structure": {"cell": {"a": 3.954, "c": 39.534}, "sites": [["Y", "6c", 0, 0, 0.1306], ["Y", "6c", 0, 0, 0.3786], ["Se", "3a", 0, 0, 0], ["Se", "6c", 0, 0, 0.2465]], "relaxed_in": "r²SCAN+rVV10", "starting_structure": "a calculated one from the Alexandria database"}, "values": {"mean_charges_e": {"Y": 1.27, "Se": -1.7}, "charges_of_unlike_sites_e": {"Y1": 0.85, "Y2": 1.7, "Se1": -1.58, "Se2": -1.75}, "mean_basin_volumes_Å3": {"Y": 21.3, "Se": 31.1}}, "ground_state": {"method": "r²SCAN+rVV10", "program": "our DFT code", "energy_above_hull_meV_per_atom": 22, "magnetic_order": "none"}, "run_times": {"this_property": ["Our DFT code, r²SCAN+rVV10 single point with Bader charges (7 atoms, 675 k-points): 21 s on 4 vCPUs (AMD EPYC)."]}}